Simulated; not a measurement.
{"material": "amorphous Ti₀.₆Zr₀.₄O₂ on InGaAs₂", "family": "amorphous insulators on silicon, germanium and other cubic channels", "design": {"channel": "InGaAs2", "host": "Ti", "guest": "Zr", "share": 0.4, "nitrogen": 0}, "what": "band alignment of amorphous Ti₀.₆Zr₀.₄O₂ and InGaAs₂(001), as the mean of 10 stacks", "method": "A stack is periodic, with two abrupt interfaces on InGaAs₂(001), and has no native oxide, interlayer, hydrogen or fixed charge. Both of the channel's faces end in Ga and In. The insulator has just enough extra anions to take the electrons of the faces' cut bonds. The channel is an unstrained, ordered cell of eight atoms, and not a random alloy. The insulator was melted and quenched between the faces by the learned potential PET-MAD, with every mass set to 25 u, under restraints that keep the channel whole, its back bonds free of anions, the anions apart and the film unpolarised. Then r²SCAN relaxed it for up to about eight steps at one k-point, with the channel's inner planes held, and lined up the two sides by the potentials at their atoms. The insulator's edges are medians over 6 cells of the glass alone, which PET-MAD quenched and r²SCAN relaxed. They are from PBE0 with 1/ε∞ of exact exchange, in one snapshot of PET-MAD's zero-point and 300 K vibrations. The channel's edges are HSE06's at r²SCAN's lattice, with the valence edge raised as spin–orbit coupling raises r²SCAN's. The code is our DFT code, but for the channel's lattice and spin–orbit shift and the glass's ε∞, which are VASP's. The optical permittivity is from r²SCAN in VASP.", "check_against_measurements": {"summary": "This method failed its check, against internal photoemission from one group on 12 channels and photoemission from seven groups on silicon. Between channels, a change in the insulator's conduction edge over the channel's valence edge was 0.68 eV off (root mean square), where 0.5 was allowed and predicting no change gives 0.70. A change of insulator was 0.69 eV off for electrons, against 0.64, and 0.87 for holes, against 0.92. Without silica, both were about twice as far off as predicting no change. Against internal photoemission, the conduction edges of insulators other than silica lay 0.5 eV too low on silicon, on average, and 0.5 eV too high on germanium. Barriers for holes were 0.7 eV too high on average, and Al₂O₃'s and HfO₂'s on silicon 0.9 to 2.3 eV too high. Nine of the alloy channels weren't compared, SiGe among them. The channel's gap, which the barrier for electrons subtracts, is unchecked, as are the density, the permittivity and the bonds.", "properties": {}}, "caveats": ["The potential feels no long-range field, and it sets where the ions near the interface end up, and so the interface's dipole. Melting eight pairs again in r²SCAN moved their mean barriers by up to 0.7 eV, and the standard errors leave that out.", "A stack has a gap if r²SCAN gives it over 0.3 eV at its one k-point. The others are averaged in, and the mean is unsound if they are the majority.", "By our own rule, a cell is partly crystallised if its cations' strongest Bragg peak is over half a perfect crystal's. Glassy ones have 0.15 to 0.4 of it, and some lie between.", "The hybrid's gaps of these glasses can miss those of real films by about 2 eV either way. Silica's is 9.9 eV against a measured 8.9 (Afanas'ev and Stesmans, 2000)."], "percent_of_stacks_with_a_gap": 100.0, "channel_gap_ev": 0.52, "values": {"electron_barrier_ev": 1.764, "hole_barrier_ev": 2.683, "insulator_gap_ev": 4.968, "density_g_cm3": 4.085, "optical_permittivity": 4.584}, "standard_errors_of_sampling": {"electron_barrier_ev": 0.074, "hole_barrier_ev": 0.067, "insulator_gap_ev": 0.074, "density_g_cm3": 0.056, "optical_permittivity": 0.062}, "standard_deviation_between_stacks_ev": 0.171, "with_the_glass_edges_from": {"r2scan": {"electron_barrier_ev": 1.049, "hole_barrier_ev": 1.9}, "hse06": {"electron_barrier_ev": 1.538, "hole_barrier_ev": 2.571}, "dielectric_dependent_pbe0_at_rest": {"electron_barrier_ev": 1.771, "hole_barrier_ev": 2.78}}, "partly_crystallised_but_counted_with_the_rest": {"stacks": "0 of 10", "cells_of_the_glass": "0 of 6"}, "definitions": "The barrier for holes is the channel's valence edge less the insulator's, and that for electrons is the insulator's conduction edge less the channel's. By our own rule, the glass's valence edge passes over one filled level for every 20 anions, which in oxides usually puts it 0.2 to 0.7 eV under the highest, and with nitrogen can put it further. Its conduction edge passes over up to as many empty levels that are spread over fewer than ten atoms.", "run_times": ["r²SCAN and HSE06 on the channel's crystal in our DFT code (8 atoms): 279 s on 16 vCPUs (AMD EPYC).", "melt, quench and vibrations of the glass with PET-MAD, 6 runs (105 atoms): 2,243 to 2,755 s each on 4 vCPUs (AMD EPYC).", "r²SCAN relaxation of the glass in our DFT code, 6 runs (105 atoms): 144 to 437 s each on 16 vCPUs (AMD EPYC, Intel Xeon).", "levels of the glass in our DFT code, once with HSE06 and twice with dielectric-dependent PBE0, 6 runs (105 atoms): 324 to 544 s each on 16 vCPUs (AMD EPYC, Intel Xeon).", "melt and quench of the insulator on the channel with PET-MAD, 10 runs (241 atoms): 635 to 1,289 s each on 16 vCPUs (AMD EPYC, Intel Xeon).", "r²SCAN relaxation of the stack in our DFT code, 10 runs (241 atoms): 327 to 1,327 s each on 16 vCPUs (AMD EPYC, Intel Xeon)."]}